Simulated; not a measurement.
{"formula": "Sc2ZrFe4Si4", "space_group": "Immm", "property": "electric field gradients and quadrupole couplings", "method": {"name": "r²SCAN", "program": "dft", "known_error": "In our tests on 74 crystals, none a known magnet or with a U, 83 quadrupole couplings lay typically 10% from the measured ones, but small ones can be far off, and in four salts with nearly degenerate d orbitals Fe's Mössbauer splittings were mostly 1.6 to 3 times too large."}, "notes": ["The gradients are for atoms at rest. Vzz is the tensor's principal value of largest size. A coupling is the size of eQVzz/h, for the isotope's tabulated quadrupole moment Q (Stone, IAEA, INDC(NDS)-0833, 2021). A site's number counts its element's sites in the structure's order.", "The gradients are those of the magnetic state, whose order, uneven filling of the orbitals or slight distortion can give a site a gradient or an asymmetry that the structure's symmetry forbids. Where it makes a site's atoms differ, the largest is given. An NQR line leaves out the hyperfine field of that order, which would split it.", "The remaining notes are on the crystal's structure and ground state.", "r²SCAN puts the magnetic metals Cr, Fe and Co too low in energy beside many of their compounds, so one that has been made can seem unstable, most of all where that element is among its competing phases.", "r²SCAN can give a metal moments that are too large, or that the real one lacks, and can choose the wrong order."], "caution": "Some of these results are doubtful; see the notes after them.", "values": {"sites": {"Sc": {"Vzz_1e21_V_per_m2": -1.33, "asymmetry": 0.71, "Vzz_axis": "along c", "isotope": "45Sc", "quadrupole_coupling_size_MHz": 7.09, "highest_NQR_line_MHz": 1.44}, "Zr": {"Vzz_1e21_V_per_m2": -2.66, "asymmetry": 0.49, "isotope": "91Zr", "quadrupole_coupling_size_MHz": 11.3, "highest_NQR_line_MHz": 3.25}, "Fe": {"Vzz_1e21_V_per_m2": -5.15, "asymmetry": 0.38}, "Si1": {"Vzz_1e21_V_per_m2": 2.67, "asymmetry": 0.59}, "Si2": {"Vzz_1e21_V_per_m2": -2.48, "asymmetry": 0.42}}}, "structure": {"cell": {"a": 3.906, "b": 6.525, "c": 12.753}, "sites": [["Sc", "4i", 0, 0, 0.3756], ["Zr", "2b", 0, 0.5, 0.5], ["Fe", "8l", 0, 0.1826, 0.1752], ["Si", "4g", 0, 0.3093, 0], ["Si", "4j", 0.5, 0, 0.2245]], "relaxed_in": "r²SCAN", "starting_structure": "a calculated one from the Open Quantum Materials Database"}, "ground_state": {"method": "r²SCAN", "program": "dft", "energy_above_hull_meV_per_atom": 37, "magnetic_order": "antiferromagnetic"}, "notes_on_the_results": {"notes": ["At Zr, Fe, Si1 and Si2, a coarser mesh of k-points may change the gradient by up to a quarter, or by 0.04 × 10²¹ V/m² where it is small.", "The remaining notes are on the crystal's structure and ground state.", "In its magnetic order, a distortion shifts atoms by up to 0.02 Å, which is averaged out in the structure that is given."]}, "run_times": {"this_property": ["r²SCAN single point with electric field gradients, 2 runs (22 atoms, spin-polarised): 1.8 min (256 k-points) and 3.0 min (576 k-points) on 16 vCPUs (Intel Xeon)."]}}